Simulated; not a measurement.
{"formula": "RuAsP", "space_group": "Pmn2_1", "property": "electric field gradients and quadrupole couplings", "method": {"name": "r²SCAN", "program": "dft", "known_error": "In our tests on 74 crystals, 83 quadrupole couplings of various elements lay typically 10% from the measured ones, and within 25% four times in five, though small ones can be far off."}, "notes": ["The gradients are for atoms at rest. Vzz is the tensor's principal value of largest size. A coupling is the size of eQVzz/h, for the isotope's tabulated quadrupole moment Q (Stone, IAEA, INDC(NDS)-0833, 2021)."], "caution": "Some of these results are doubtful; see the notes after them.", "structure": {"cell": {"a": 2.947, "b": 5.284, "c": 6.049}, "sites": [["Ru", "2a", 0, 0.2332, 0], ["As", "2a", 0, 0.4119, 0.3769], ["P", "2a", 0, 0.0772, 0.6367]], "relaxed_in": "r²SCAN", "starting_structure": "a calculated one from the Open Quantum Materials Database"}, "values": {"sites": {"Ru": {"Vzz_1e21_V_per_m2": 15.7, "asymmetry": 0.87, "isotope": "101Ru", "quadrupole_coupling_size_MHz": 174, "highest_NQR_line_MHz": 47.1}, "As": {"Vzz_1e21_V_per_m2": -18.2, "asymmetry": 0.87, "Vzz_axis": "at 86° to its shortest bond (to P)", "isotope": "75As", "quadrupole_coupling_size_MHz": 137, "highest_NQR_line_MHz": 76.5}, "P": {"Vzz_1e21_V_per_m2": -8.0, "asymmetry": 0.32}}}, "ground_state": {"method": "r²SCAN", "program": "dft", "energy_above_hull_meV_per_atom": 6, "magnetic_order": "none"}, "notes_on_the_results": {"notes": ["By Löwdin's projections, As's p orbital along the axis of Vzz holds 1.28 electrons, and the two across it 1.02 each on average. These counts move charge from anions to cations, so they compare only between sites with like neighbours, and to about 0.03 electron. In our tests such counts followed large changes of a gradient, but not always those of about 10%.", "Where the asymmetry is near 1, Vzz's sign and axis say little.", "The remaining notes are on the crystal's structure and ground state.", "At its size, the gap in r²SCAN is typically 20 to 40% too narrow, by our tests, and can be under half the real one."]}, "run_times": {"this_property": ["r²SCAN single point with electric field gradients (6 atoms, 396 k-points): 12 s on 4 vCPUs (AMD EPYC).", "r²SCAN single point (6 atoms, 396 k-points): 16 s on 4 vCPUs (AMD EPYC).", "Together these used 1.9 vCPU-minutes."]}}